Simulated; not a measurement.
{"formula": "KSnF5", "space_group": "C2/c", "property": "refractive index and optical absorption", "method": {"name": "r²SCAN by independent particles, moved to HSE06's gap, without excitons, local fields, phonons or spin–orbit coupling", "program": "dft", "known_error": "In our tests on 54 crystals with direct gaps over 1.2 eV, it missed the refractive index measured below the gap by 3% on average, while Abbe numbers were about a quarter too high, and absorption near the edge was often only half the measured."}, "notes": ["The onsets rest on HSE06's gap, which is too narrow in such halides, and leave out excitons, which lower a real edge and so take back part of that error. In our tests on five, that gap lay from 1.5 eV under the measured edge of absorption to 0.3 above it.", "The remaining notes are on the crystal's structure and ground state.", "The gap of a halide in r²SCAN is typically 25 to 35% too narrow, by our tests."], "caution": "The crystal's structure or ground state is in some doubt; see the notes after the results.", "structure": {"cell": {"a": 9.901, "b": 7.305, "c": 8.177, "beta": 114.51}, "sites": [["K", "4e", 0, 0.4751, 0.25], ["Sn", "4a", 0, 0, 0], ["F", "4e", 0, 0.0409, 0.25], ["F", "8f", 0.0086, 0.2654, 0.9799], ["F", "8f", 0.2137, 0.012, 0.6085]], "relaxed_in": "r²SCAN", "starting_structure": "a calculated one from the Alexandria database"}, "values": {"refractive_index_at_long_wavelengths": 1.36, "electronic_permittivity": 1.84, "refractive_index_at_589_nm": 1.36, "refractive_index_at_589_nm_by_polarisation": {"along c": 1.35, "along b": 1.37, "perpendicular to the bc plane": 1.37}, "birefringence_at_long_wavelengths": 0.015, "birefringence_at_589_nm": 0.015, "abbe_number": 85, "onset_of_direct_absorption_at_1_per_μm_eV": 7.7, "onset_above_band_gap_eV": 0.49, "onset_of_direct_absorption_at_10_per_μm_eV": 8.17, "direct_absorption_at_589_nm_per_μm": 0, "efficiency_of_an_ideal_solar_cell_0.5_μm_thick_by_direct_absorption_percent": 0.0}, "ground_state": {"method": "r²SCAN", "program": "dft", "energy_above_hull_meV_per_atom": 10, "magnetic_order": "none"}, "notes_on_the_results": {"notes": ["Every transition is moved up by 1.44 eV, which makes the least direct gap 7.21 eV, as in HSE06. That is also its band gap.", "The transition across r²SCAN's least direct gap, at Γ, is forbidden or nearly so: its Kane energy 2|p|²/m is under 0.01 eV. The first transition at that point whose mean Kane energy is 1 eV or more lies 0.79 eV higher.", "Direct absorption that is under 1 per μm, but can still matter in a thick piece, begins at the least direct gap of 7.21 eV.", "Some polarisation reaches 1 per μm at 7.65 eV, and at 7.84 eV all of them do, a spread of 0.19 eV. The first polarisation lies along b and the last nearly perpendicular to the bc plane, 90° apart.", "Up to 14 eV, the mean ε₂, smoothed by 0.1 eV, has peaks of 0.72 at 8.7 eV, 1.0 at 9.6 eV, 0.91 at 11.1 eV and 1.1 at 12.0 eV.", "The remaining notes are on the crystal's structure and ground state.", "The crystal lies 10 meV per atom above another structure of this formula, one from our own calculations in space group P-1."]}, "run_times": {"this_property": ["HSE06 single point with band energies (14 atoms, 18 k-points, bands at 4 k-points): 12 s on 16 vCPUs (AMD EPYC).", "r²SCAN single point with independent-particle optics (14 atoms, 75 k-points, 115 bands, k·p interpolation between the k-points): 78 s on 4 vCPUs (AMD EPYC).", "r²SCAN single point with independent-particle optics (14 atoms, 75 k-points, 1 k-point for the optics, 35 empty bands): 20 s on 4 vCPUs (AMD EPYC).", "Together these used 9.7 vCPU-minutes."]}}